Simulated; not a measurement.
{"formula": "Ti6NbIn", "space_group": "Pm-3", "property": "altermagnetism and spin splitting", "method": {"name": "r²SCAN", "program": "dft", "known_error": "Its classing of a given order agreed with a second analysis for all 137 antiferromagnets in our tests, so it is as sure as the calculated order and structure."}, "notes": ["In the calculated order, spins are opposed in all of the Ti–Ti pairs at 2.60 Å and in none at 2.63 Å. The real crystal's pattern can be another.", "The remaining notes are on the crystal's structure and ground state.", "r²SCAN can give a metal moments that are too large, or that the real one lacks, and can choose the wrong order."], "caution": "The crystal's structure or ground state is in some doubt; see the notes after the results.", "values": {"is_altermagnet": false, "largest_spin_moment_within_a_sphere_μB": 0.52}, "structure": {"cell": {"a": 5.233}, "sites": [["Ti", "6f", 0.2486, 0, 0.5], ["Nb", "1a", 0, 0, 0], ["In", "1b", 0.5, 0.5, 0.5]], "relaxed_in": "r²SCAN", "starting_structure": "a calculated one from the Alexandria database"}, "ground_state": {"method": "r²SCAN", "program": "dft", "energy_above_hull_meV_per_atom": 62, "magnetic_order": "antiferromagnetic"}, "notes_on_the_results": {"notes": ["It isn't an altermagnet, since a translation takes one spin's atoms to the other's, which makes the two spins' bands the same at every k-point. None of the orders that were searched is one.", "The remaining notes are on the crystal's structure and ground state.", "In its magnetic order, a distortion strains the crystal by up to 0.4% and shifts atoms by up to 0.02 Å, which is averaged out in the structure that is given."]}}